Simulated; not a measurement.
{"formula": "CrCl3·6H2O", "space_group": "R-3c", "property": "effective masses", "method": {"name": "r²SCAN+U+rVV10 without spin–orbit coupling or phonons, as the bare bands' conductivity masses, averaged over each edge's carriers at 300 K", "program": "The DFT code and BoltzTraP2 26.3.1"}, "notes": ["A carrier's mass is the harmonic mean over directions.", "The distance to the next band is the least at one k-point, among the states within 0.1 eV of the edge.", "A density-of-states mass is that of one band with both spins which would hold as many carriers.", "The moments are held in their order, which a real crystal may have lost at 300 K. Another order, even of nearly the same energy, can halve or double a heavy mass.", "These masses can depend strongly on the U, and with the same U two codes differed by a quarter in one of our tests. Real carriers in such a crystal may hop as small polarons, which are left out.", "Coordinates of k are in the reciprocal axes of the conventional cell.", "The remaining notes are on the crystal's structure and ground state.", "In our tests on oxides, the gap in r²SCAN with a U missed measured ones by 0.5 eV on average, and was about as often too wide as too narrow.", "r²SCAN+U+rVV10 can choose the wrong magnetic order, or give one to a crystal that really has none."], "caution": "Some of these results are doubtful; see the notes after them.", "values": {"electron_mass_mₑ": 19, "electron_masses_by_direction_mₑ": {"in the ab plane": 23, "along c": 14}, "electron_density_of_states_mass_mₑ": 10, "effective_density_of_conduction_states_at_300_K_per_cm3": 8.5e+20, "conduction_bottom_at": "zone-boundary point k = (0.5, 0.5, 0)", "distance_to_the_next_conduction_band_of_its_spin_eV": 0.0, "distance_to_the_conduction_bottom_of_the_other_spin_eV": 0.56, "hole_mass_mₑ": 5.3, "hole_masses_by_direction_mₑ": {"in the ab plane": 19, "along c": 2.1}, "hole_density_of_states_mass_mₑ": 8.3, "effective_density_of_valence_states_at_300_K_per_cm3": 6e+20, "valence_top_at": "near k = (0.2, 0.2, 0)", "distance_to_the_next_valence_band_of_its_spin_eV": 0.0, "distance_to_the_valence_top_of_the_other_spin_eV": 0.0}, "structure": {"cell": {"a": 12.11, "c": 11.076}, "sites": [["Cr", "6b", 0, 0, 0], ["O", "36f", 0.0311, 0.1438, 0.1049], ["H", "36f", -0.0049, 0.2008, 0.0942], ["H", "36f", 0.0775, 0.1887, 0.652], ["Cl", "18e", 0.7263, 0, 0.25]], "relaxed_in": "r²SCAN+U+rVV10 (U = 1 eV on Cr)", "starting_structure": "a measured one from the Crystallography Open Database"}, "ground_state": {"method": "r²SCAN+U+rVV10", "program": "dft", "energy_above_hull_meV_per_atom": 0, "magnetic_order": "ferromagnetic", "kind_of_order_is_decided_in_this_method": false}, "notes_on_the_results": {"notes": ["HSE06 puts the valence top at Γ, so the holes' masses may differ from these.", "The remaining notes are on the crystal's structure and ground state.", "The magnetic order is undecided, since the lowest states are too close to rank with confidence."], "on_the_method": {"known_error": "We have no test on magnets or on crystals of molecules or on bands as narrow as its electrons' and holes', whose masses depend strongly on the functional and the U, and whose real carriers often hop as small polarons."}}, "run_times": {"this_property": ["r²SCAN+U+rVV10 single point with band energies, 6 runs (44 atoms, 100 k-points, spin-polarised): from 21 s (bands at 1 k-point) to 2.2 min (bands at 320 k-points) on 16 vCPUs, summing to 6.2 min.", "BoltzTraP2, band interpolation and Boltzmann transport (44 atoms, 19 bands, 249 irreducible k-points): 6 s on 4 vCPUs (Intel Xeon).", "Together these used 99 vCPU-minutes."]}}